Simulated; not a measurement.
{"formula": "Nb4Sn2CN", "space_group": "P-3m1", "property": "plasma frequency and Fermi velocity", "method": {"name": "r²SCAN", "program": "The DFT code and BoltzTraP2 26.3.1", "known_error": "In our tests on 28 metals, its plasma frequencies missed the measured ones by 13% in the median and were mostly too high, most of all in the magnets Fe and FeSn, at 1.7 and 2.6 times the measured."}, "notes": ["BoltzTraP2 interpolated the bands from 198 irreducible k-points. The sums over the Fermi surface are at 300 K, without spin–orbit coupling. The plasma frequency is Drude's, unscreened. All electrons are taken to have one mean free path λ, which isn't calculated. Correlations that make electrons heavier are left out."], "structure": {"cell": {"a": 3.273, "c": 13.62}, "sites": [["Nb", "2d", "1/3", "2/3", 0.0833], ["Nb", "2d", "1/3", "2/3", 0.4209], ["Sn", "2d", "1/3", "2/3", 0.7476], ["C", "1a", 0, 0, 0], ["N", "1b", 0, 0, 0.5]], "relaxed_in": "r²SCAN", "starting_structure": "a calculated one from the Open Quantum Materials Database"}, "values": {"plasma_frequency_eV": 5.25, "rms_fermi_velocity_1e5_m_per_s": 6.39, "resistivity_times_mean_free_path_1e-16_ohm_m2": 12.3, "lowest_plasma_frequency_eV": 3.92, "highest_plasma_frequency_eV": 5.8, "resistivity_times_mean_free_path_along_best_axis_1e-16_ohm_m2": 9.88, "resistivity_times_mean_free_path_along_worst_axis_1e-16_ohm_m2": 23.8}, "ground_state": {"method": "r²SCAN", "program": "dft", "energy_above_hull_meV_per_atom": 76, "magnetic_order": "none"}, "notes_on_the_results": {"notes": ["The plasma frequency is 5.80 eV in the ab plane and 3.92 along c, with a root mean square of 5.25. On their own k-mesh, these sums have 0.41 states per eV and atom at the Fermi level.", "The resistivity times λ is 9.88 × 10⁻¹⁶ Ω m² in the ab plane and 23.8 along c, with a harmonic mean of 12.3."]}, "run_times": {"this_property": ["r²SCAN single point with band energies (8 atoms, 432 k-points, bands at 88 k-points): 9 s on 4 vCPUs (AMD EPYC).", "r²SCAN single point with band energies, 2 runs (8 atoms, 432 k-points): 6 s (bands at 198 k-points) and 16 s (bands at 320 k-points) on 16 vCPUs (Intel Xeon).", "BoltzTraP2, band interpolation and Boltzmann transport, 2 runs (8 atoms, 6 bands): 8 s (198 irreducible k-points) and 10 s (88 irreducible k-points) on 4 vCPUs (AMD EPYC).", "Together these used 7.7 vCPU-minutes."]}}